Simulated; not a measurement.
{"material": "amorphous As₁₉Si₁₈Sb₅Se₅₈", "nominal_atomic_percent": {"As": 19.0, "Sb": 5.0, "Se": 58.0, "Si": 18.0}, "how_its_cells_were_made": "A learned potential (a NEP) cooled 6 melts of about 100 atoms (starting temperature 1200 K) at 0.7 K/ps, under 0.3 GPa, and another, PET-MAD, annealed them. VASP, in r²SCAN+rVV10 without spin, then relaxed each glass's atoms and volume at 0 K. The melts were cooled under a load, which was chosen to bring six trial glasses near their measured densities. So fast a quench leaves more disorder than a real glass has, and the composition may really crystallise or unmix.", "cell": "Number 2 of 6. One cell's values scatter about the glass's.", "atoms_in_the_cell": {"As": 19, "Sb": 5, "Se": 58, "Si": 18}, "structure": {"method": "A learned potential's quench, last relaxed in r²SCAN+rVV10 by our DFT code.", "cubic_cell_side_angstrom": 14.503, "positions_angstrom": {"As": [[7.69, 5.33, 3.51], [2.34, 1.4, 10.15], [0.07, 2.21, 9.41], [10.18, 3.69, 6.2], [6.61, 4.45, 0.23], [5.92, 9.13, 9.63], [10.57, 3.21, 3.8], [1.32, 14.42, 6.75], [4.07, 8.88, 7.93], [12.7, 7.1, 7.88], [12.26, 5.46, 13.48], [9.3, 1.06, 9.28], [1.65, 14.19, 11.89], [0.15, 5.94, 10.84], [6.34, 6.91, 0.57], [9.08, 12.25, 8.77], [14.02, 9.26, 7.38], [7.92, 4.65, 5.91], [9.5, 9.71, 10.1]], "Sb": [[12.9, 12.45, 12.1], [7.77, 4.67, 12.32], [5.3, 4.24, 10.87], [3.47, 1.71, 0.46], [9.44, 13.81, 4.88]], "Se": [[0.42, 4.26, 1.63], [3.96, 10.8, 14.44], [10.63, 13.65, 9.99], [8.49, 2.23, 12.79], [4.73, 9.96, 3.47], [3.35, 1.92, 4.35], [0.88, 4.49, 9.1], [6.51, 5.68, 9.04], [10.71, 7.72, 10.85], [2.56, 11.47, 5.93], [2.28, 8.65, 11.91], [0.01, 8.7, 5.1], [13.49, 5.57, 6.17], [12.53, 4.89, 11.17], [13.84, 9.84, 10.59], [4.36, 4.01, 14.04], [10.96, 5.57, 3.26], [5.22, 5.16, 3.69], [7.91, 10.6, 1.64], [3.76, 3.94, 7.01], [10.53, 13.18, 2.55], [13.28, 7.68, 13.66], [10.95, 9.27, 2.66], [2.89, 13.32, 2.62], [13.76, 12.42, 4.45], [0.21, 11.52, 13.82], [7.97, 8.85, 8.4], [3.04, 6.94, 8.98], [6.97, 2.45, 5.5], [3.16, 0.2, 8.27], [5.56, 11.53, 9.34], [0.3, 2.05, 7.04], [5.53, 7.55, 12.87], [2.96, 7.61, 1.07], [7.31, 13.63, 12.12], [5.76, 1.03, 1.57], [11.64, 2.68, 0.75], [11.96, 10.54, 7.22], [11.52, 14.1, 13.59], [1.1, 10.52, 2.33], [8.75, 7.18, 0.27], [7.76, 7.71, 3.93], [7.93, 10.17, 11.85], [5.93, 1.93, 9.83], [11.45, 14.26, 6.46], [3.79, 0.01, 13.03], [2.33, 12.15, 10.79], [7.8, 14.19, 7.93], [4.98, 7.5, 6.16], [8.99, 11.3, 5.2], [1.55, 5.24, 12.74], [12.84, 2.53, 4.3], [14.29, 0.48, 1.6], [11.17, 10.73, 12.93], [10.64, 7.51, 6.64], [14.43, 13.02, 8.16], [14.39, 2.2, 12.87], [5.65, 13.39, 4.79]], "Si": [[12.25, 8.94, 12.05], [8.85, 8.57, 2.08], [3.19, 9.75, 1.83], [4.54, 0.26, 3.31], [4.93, 3.4, 5.12], [13.47, 2.55, 2.13], [12.9, 12.51, 6.56], [11.32, 5.66, 5.53], [4.65, 5.9, 7.74], [3.71, 8.67, 13.68], [1.1, 10.62, 11.96], [14.37, 4.29, 13.9], [7.44, 12.0, 10.54], [9.66, 11.15, 3.01], [7.69, 1.08, 11.01], [13.0, 1.07, 14.32], [0.81, 10.75, 4.59], [3.93, 12.0, 4.17]]}}, "density": {"method": "The volume that VASP's r²SCAN+rVV10 gave after the learned potential's quench.", "known_error": "It was about 4% under the measured density in 32 chalcogenide glasses and films.", "g_per_cm3": 3.87}, "thermal_conductivity": {"method": "Calculated by the harmonic theory of Allen and Feldman, in r²SCAN+rVV10 without spin, by our plane-wave PAW DFT code. That relaxed the cell's atoms again at its volume, to 0.003 eV/Å, and found its force constants by perturbation theory, at 300 eV and Γ. They were interpolated to 4×4×4 wavevectors, with the long-ranged forces of the Born charges. A mode's diffusivity sums its couplings to the others by the heat flux, and we gave that sum's delta function a Gaussian's standard deviation of 0.45 meV, which is four spacings of the lower half of the modes. The modes have Bose–Einstein statistics, and the structure is frozen at every temperature. Anharmonicity, the long free paths of sound waves, any electrons' heat and a film's interfaces are left out.", "known_error": "It usually reads low, and it failed its check on changes. For about 35 chalcogenide glasses and films at room temperature, it gave a median of about 0.75 of the measured value, and 0.6 to 1.15 for eight in ten. Most bulk selenides read about 0.7, as did Ge₂Sb₂Te₅, the best-measured film, while one laboratory's films and two Te-rich glasses mostly read high. It followed the changes among bulk Ge–Ga–Se glasses, but among like tellurides it did worse than assuming none. Other temperatures are unchecked, and many such glasses soften or crystallise below 600 K.", "at_300_k_w_per_m_k": 0.131, "along_x_y_and_z_at_300_k_w_per_m_k": [0.108, 0.169, 0.117], "by_temperature_w_per_m_k": {"100 K": 0.116, "150 K": 0.124, "200 K": 0.128, "250 K": 0.13, "300 K": 0.131, "400 K": 0.133, "500 K": 0.134, "600 K": 0.134}}, "dielectric_response": {"method": "Perturbation theory in r²SCAN+rVV10 by our DFT code, on one shifted k-point, with the ions' part from the harmonic modes at Γ. One soft mode can dominate that part in a cell.", "known_error": "These weren't checked against measurements, and defect levels in a quenched cell's gap can inflate them. In 99 chalcogenide cells the electronic constant was a median 6% above that of a method in VASP, and the static one 9%.", "electronic_dielectric_constant": 6.07, "static_dielectric_constant": 7.98, "mean_born_charges_e": {"As": 0.94, "Sb": 1.95, "Se": -1.2, "Si": 2.32}}, "run_times": ["r²SCAN+rVV10 relaxation, perturbation theory with a field and Allen–Feldman sums in our DFT code (100 atoms): 1,128 s on 16 vCPUs (AMD EPYC)."]}